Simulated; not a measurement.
{"formula": "MnRhVSe4", "space_group": "P1", "property": "refractive index and optical absorption", "method": {"name": "r²SCAN by independent particles, moved to HSE06's gap, without excitons, local fields, phonons or spin–orbit coupling", "program": "dft", "known_error": "We have no test on magnets, and in our tests on 54 other crystals with direct gaps over 1.2 eV, it missed the refractive index measured below the gap by 3% on average."}, "notes": ["HSE06 can open a false gap in a magnetic chalcogenide, pnictide or intermetallic compound of V, Cr, Fe, Co or Ni that is really a metal, or make a real gap far too wide: in one of our tests three times the measured one.", "The onsets share the error of HSE06's gap. In our tests on 44 magnetic insulators of 3d metals, HSE06 missed the measured gap, mostly an edge of absorption, by 0.7 eV on average, and was usually too wide.", "The remaining notes are on the crystal's structure and ground state.", "r²SCAN can choose the wrong magnetic order, or give one to a crystal that really has none."], "caution": "Some of these results are doubtful; see the notes after them.", "values": {"refractive_index_at_long_wavelengths": 4.0, "electronic_permittivity": 16.0, "refractive_index_at_589_nm": 3.85, "refractive_index_at_589_nm_by_polarisation": {"at 36° from b": 3.47, "at 39° from a": 3.93, "at 49° from c": 4.18}, "birefringence_at_long_wavelengths": 0.512, "birefringence_at_589_nm": 0.717, "abbe_number": null, "onset_of_direct_absorption_at_1_per_μm_eV": 0.98, "onset_above_band_gap_eV": 0.03, "onset_of_direct_absorption_at_10_per_μm_eV": 1.21, "direct_absorption_at_589_nm_per_μm": 35, "efficiency_of_an_ideal_solar_cell_0.5_μm_thick_by_direct_absorption_percent": 30.0}, "structure": {"cell": {"a": 3.708, "b": 6.268, "c": 6.915, "alpha": 114.5, "beta": 104.82, "gamma": 92.74}, "sites": [["Mn", "1a", 0, 0, 0], ["Rh", "1a", 0.7085, 0.7319, 0.4823], ["V", "1a", 0.2866, 0.3027, 0.5057], ["Se", "1a", 0.0777, 0.4794, 0.2455], ["Se", "1a", 0.3399, 0.024, 0.7094], ["Se", "1a", 0.6387, 0.9865, 0.2741], ["Se", "1a", 0.8996, 0.5512, 0.7515]], "relaxed_in": "r²SCAN", "starting_structure": "a calculated one from the Open Quantum Materials Database"}, "ground_state": {"method": "r²SCAN", "program": "dft", "energy_above_hull_meV_per_atom": 42, "magnetic_order": "antiferromagnetic"}, "notes_on_the_results": {"notes": ["Every transition is moved up by 0.70 eV, which makes the least direct gap 0.97 eV, as in HSE06. That is also its band gap, to within 0.02 eV.", "The transition across r²SCAN's least direct gap is weak: its Kane energy 2|p|²/m is 0.11 eV, as a mean over polarisations. The first transition at that point whose mean Kane energy is 1 eV or more lies 2.64 eV higher.", "Some polarisation reaches 1 per μm at 0.97 eV, and at 1.08 eV all of them do, a spread of 0.10 eV. The first polarisation lies at 58° from c and the last at 39° from a, 90° apart.", "Up to 8 eV, the mean ε₂, smoothed, has peaks of 14 at 1.7 eV and 14 at 2.5 eV.", "Light of 589 nm lies above the direct gap, so the index there is the real part of a complex one, which we haven't tested and which can change fast with the wavelength. The mean index doesn't rise from 656 nm to 486, where it is 3.91 and 3.55, so it has no Abbe number.", "Sunlight (AM1.5G) offers 50.8 mA/cm² above the band gap of 0.95 eV, of which a film 500 nm thick on a mirror, with no reflection at its front, absorbs 49.0. With only the radiative loss of a perfect absorber with that gap, a film's efficiency would be 30.0%. That is as uncertain as the absorption near the edge.", "The shift exceeds the gap that it corrects, so the strength of the absorption near the edge is uncertain. Where that absorption is strong, the index is uncertain too, even at long wavelengths. In a magnet one shift for all transitions is crude, and those within an ion's own shell, which colour many such crystals, are missing.", "The remaining notes are on the crystal's structure and ground state.", "The crystal's relaxation began in space group Cm with 7 atoms in the primitive cell, and didn't keep that symmetry.", "Against the structure on which the magnetic orders were first compared, the lowest one's relaxation strains the crystal by up to 2.8% and shifts atoms by up to 0.16 Å.", "Calculated moments can open a gap as narrow as this crystal's in one that is really a metal, as r²SCAN's do in TaSe₂, though a real gap may also be wider."]}, "run_times": {"this_property": ["HSE06 single point with band energies, 3 runs (28 atoms, 18 k-points, spin-polarised): from 5.6 min (bands at 10 k-points) to 7.6 min (bands at 15 k-points) on 32 vCPUs (AMD EPYC), summing to 20 min.", "PBEsol+U single point, 2 runs (28 atoms, 6 k-points, spin-polarised): 22 to 30 s each on 4 vCPUs (AMD EPYC).", "PBEsol+U search for the lowest filling of the orbitals (28 atoms, 6 k-points, spin-polarised, light settings): 3.2 min on 16 vCPUs (AMD EPYC).", "HSE06 single point with band energies (28 atoms, 18 k-points, bands at 10 k-points, spin-polarised): 24 min on 32 vCPUs (AMD EPYC).", "r²SCAN single point with independent-particle optics (28 atoms, 192 k-points, 167 empty bands, spin-polarised): 95 min on 32 vCPUs (AMD EPYC).", "r²SCAN single point with independent-particle optics (28 atoms, 192 k-points, 1 k-point for the optics, 94 empty bands, spin-polarised): 33 min on 16 vCPUs (AMD EPYC).", "Together these used 84 vCPU-hours."]}}